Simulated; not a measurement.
{"formula": "MnGaSn", "space_group": "I4/mmm", "property": "phonon spectrum", "method": {"name": "harmonic phonons by finite displacements in r²SCAN", "program": "The DFT code for the forces and phonopy 4.13 for the interpolation, with our own scripts for the force constants and sums", "known_error": "In our tests on crystals that r²SCAN makes magnetic metals, the highest optical frequency at Γ, without any longitudinal shift, was typically 4% from the measured one and at worst 19% (12 crystals), but it gave a stable ferromagnet (hcp Co) a large imaginary mode in two programs."}, "notes": ["The force constants are from frozen waves at 9 distinct wavevectors, on a superlattice that is at least 12 Å across.", "The electrons are smeared by 0.15 eV, which weakens any anomaly that comes from the Fermi surface.", "The sums over the modes are given whether or not the crystal survives to each temperature, and leave out anharmonicity, thermal expansion, the electrons' part and the spins' part.", "The k-points can move a metal's low modes far: in our tests a denser mesh raised one by half in one metal, and made a large imaginary one real in another.", "An instability that the Fermi surface causes between the calculated wavevectors could be missed, as could a weak one to a uniform strain.", "The Debye temperature is that of a Debye spectrum with the same mean frequency, and can lie far from the usual one, which rests on the sound waves.", "The dispersion's lines are in the reciprocal axes of the conventional cell, and run from Γ up to the wave that doubles the primitive cell. A point with * is interpolated, which is least sure for the lowest branches, and can make a real mode imaginary.", "Wavevectors q are in the reciprocal axes of the conventional cell.", "The values leave out spin–orbit coupling.", "The remaining notes are on the crystal's structure and ground state.", "r²SCAN puts grey tin, the reference for Sn, about 0.1 eV per atom too far below white tin, the metal (against the real difference in Mehl et al., arXiv:2010.07168). So a metal's formation energy can be about 0.1 eV too high for each Sn atom, as our fit to measured intermetallics also finds, with a wide scatter. That changes its energy above the hull only where elemental Sn is a competing phase.", "r²SCAN can give a metal moments that are too large, or that the real one lacks, and can choose the wrong order.", "r²SCAN's large moments on Mn made several metals' volumes over 5% too large in our tests."], "caution": "The crystal's structure or ground state is in some doubt; see the notes after the results.", "structure": {"cell": {"a": 4.257, "c": 12.514}, "sites": [["Mn", "4c", 0, 0.5, 0], ["Ga", "4e", 0, 0, 0.1315], ["Sn", "4e", 0, 0, 0.3495]], "relaxed_in": "r²SCAN", "starting_structure": "a calculated one from the Alexandria database"}, "values": {"has_imaginary_modes": false, "highest_frequency_cm-1": 238, "optical_frequencies_at_gamma_cm-1": [75, 75, 76, 76, 117, 141, 141, 158, 160, 160, 180, 186, 210, 210, 214], "frequencies_at_zone_boundary_cm-1": {"q = (0, 0, 1)": [46, 46, 69, 69, 92, 92, 101, 104, 126, 137, 137, 157, 158, 158, 175, 209, 209, 238], "q = (1/2, 1/2, 0)": [71, 77, 80, 84, 87, 99, 99, 101, 139, 140, 145, 148, 148, 181, 205, 206, 212, 229], "q = (1/2, 0, 1/2)": [72, 82, 82, 85, 98, 100, 106, 119, 128, 133, 144, 152, 185, 189, 195, 197, 206, 212]}, "dispersion_cm-1": {"(ζ, 0, 0)": {"ζ = 0": [0, 0, 0, 75, 75, 76, 76, 117, 141, 141, 158, 160, 160, 180, 186, 210, 210, 214], "ζ = 1/4*": [46, 49, 69, 81, 87, 94, 99, 113, 126, 138, 147, 172, 174, 186, 194, 203, 204, 208], "ζ = 1/2": [72, 81, 85, 86, 98, 101, 109, 121, 130, 133, 135, 166, 185, 185, 195, 196, 208, 210], "ζ = 3/4*": [57, 65, 80, 85, 90, 95, 103, 111, 124, 134, 142, 164, 169, 171, 179, 204, 206, 230], "ζ = 1": [46, 46, 69, 69, 92, 92, 101, 104, 126, 137, 137, 157, 158, 158, 175, 209, 209, 238]}, "(ζ, ζ, 0)": {"ζ = 0": [0, 0, 0, 75, 75, 76, 76, 117, 141, 141, 158, 160, 160, 180, 186, 210, 210, 214], "ζ = 1/8*": [28, 34, 53, 78, 82, 89, 89, 114, 130, 140, 158, 159, 173, 180, 194, 201, 210, 211], "ζ = 1/4*": [50, 61, 82, 92, 100, 100, 105, 110, 116, 131, 155, 155, 181, 181, 192, 204, 205, 215], "ζ = 3/8*": [65, 77, 84, 86, 96, 97, 105, 115, 123, 127, 149, 151, 162, 181, 203, 204, 209, 226], "ζ = 1/2": [71, 77, 80, 84, 87, 99, 99, 101, 139, 140, 145, 148, 148, 181, 205, 206, 212, 229]}, "(0, 0, ζ)": {"ζ = 0": [0, 0, 0, 75, 75, 76, 76, 117, 141, 141, 158, 160, 160, 180, 186, 210, 210, 214], "ζ = 1/4*": [16, 16, 30, 74, 74, 79, 79, 115, 140, 140, 153, 160, 160, 174, 182, 210, 210, 220], "ζ = 1/2": [30, 30, 58, 73, 73, 85, 85, 111, 138, 138, 148, 158, 159, 159, 179, 210, 210, 229], "ζ = 3/4*": [41, 41, 70, 70, 84, 90, 90, 107, 137, 137, 139, 152, 159, 159, 176, 209, 209, 236], "ζ = 1": [46, 46, 69, 69, 92, 92, 101, 104, 126, 137, 137, 157, 158, 158, 175, 209, 209, 238]}}, "density_of_states": {"bin_width_cm-1": 20, "percent_of_modes": [0, 1, 3, 10, 20, 13, 10, 9, 11, 9, 12, 3]}, "mean_frequency_cm-1": 135, "mean_frequency_by_element_cm-1": {"Mn": 163, "Ga": 134, "Sn": 109}, "debye_temperature_of_the_mean_frequency_K": 259, "widest_gap_cm-1": 0, "zero_point_energy_meV_per_atom": 25.1, "vibrational_free_energy_meV_per_atom": {"50 K": 24, "100 K": 20, "200 K": -3, "298 K": -38, "600 K": -186, "1000 K": -443}, "vibrational_entropy_J_per_K_mol_atoms": {"50 K": 4.5, "100 K": 14.2, "200 K": 28.7, "298 K": 38.1, "600 K": 55.1, "1000 K": 67.8}, "isochoric_heat_capacity_J_per_K_mol_atoms": {"50 K": 9.4, "100 K": 18.2, "200 K": 22.9, "298 K": 24.0, "600 K": 24.7, "1000 K": 24.9}, "isochoric_specific_heat_at_298_K_J_per_g_K": 0.295, "mean_on_site_force_constant_N_per_m": {"Mn": 93, "Ga": 82, "Sn": 96}, "rms_displacement_along_one_axis_at_298_K_Å": {"Mn": 0.092, "Ga": 0.097, "Sn": 0.091}, "rms_displacement_along_one_axis_at_0_K_Å": {"Mn": 0.046, "Ga": 0.046, "Sn": 0.039}, "rms_displacement_by_axis_at_298_K_Å": {"Mn": {"c": 0.087, "perpendicular to c": 0.094}, "Ga": {"c": 0.09, "perpendicular to c": 0.1}, "Sn": {"c": 0.081, "perpendicular to c": 0.096}}}, "ground_state": {"method": "r²SCAN", "program": "dft", "energy_above_hull_meV_per_atom": 77, "magnetic_order": "antiferromagnetic", "kind_of_order_is_decided_in_this_method": false}, "notes_on_the_results": {"notes": ["The zone's boundary is listed only where a wave doubles the cell. The softest mode there has 51% of its kinetic energy on Sn, 30% on Ga and 19% on Mn, and moves the atoms mostly perpendicular to c.", "The spectrum has no gap wider than 6 cm⁻¹.", "The forces are those of its calculated antiferromagnetic order at 0 K.", "The remaining notes are on the crystal's structure and ground state.", "The magnetic order is undecided, since the lowest states are too close to rank with confidence."]}, "run_times": {"this_property": ["r²SCAN single point, 41 runs (spin-polarised): from 16 s (12 atoms, 400 k-points) to 15 min (48 atoms, 100 k-points) on 16 vCPUs, summing to 3.3 h.", "phonopy, phonon spectrum and thermal properties from given force constants (6 atoms): 1 s on 4 vCPUs (AMD EPYC).", "phonopy, phonon density of states from given force constants (6 atoms): 1 s on 4 vCPUs (AMD EPYC).", "phonopy, phonon dispersion from given force constants (6 atoms): 1 s on 4 vCPUs (AMD EPYC).", "Together these used 52 vCPU-hours."]}}